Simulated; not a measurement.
{"formula": "Cs2BrF", "space_group": "P4/nmm", "property": "Bader charges", "method": {"name": "r²SCAN+rVV10, with Bader's analysis of the density", "program": "our DFT code", "known_error": "In our tests on over 100 crystals, our DFT code's and VASP's mean charges of an element differed by 0.01 e in the median, and by about 0.3 e at most, in perchlorates, where our DFT code's match a calculation with all the electrons."}, "notes": ["A Bader charge is not an oxidation state: in a salt it's usually smaller, and in an alloy it also counts how the atoms share the space.", "Our own script averages the atoms' charges, and gives any maximum of the density on a bond between two like atoms of a non-metal or metalloid to those atoms.", "The remaining notes are on the crystal's structure and ground state.", "The gap of a halide in r²SCAN+rVV10 is typically 25 to 35% too narrow, by our tests."], "structure": {"origin_choice": 2, "cell": {"a": 5.341, "c": 10.458}, "sites": [["Cs", "2a", 0.75, 0.25, 0], ["Cs", "2c", 0.25, 0.25, 0.3538], ["Br", "2c", 0.25, 0.25, 0.7052], ["F", "2c", 0.25, 0.25, 0.0967]], "relaxed_in": "r²SCAN+rVV10", "starting_structure": "a calculated one from the Alexandria database"}, "values": {"mean_charges_e": {"Cs": 0.86, "Br": -0.84, "F": -0.88}, "mean_basin_volumes_Å3": {"Cs": 38.5, "Br": 50.6, "F": 17.0}}, "ground_state": {"method": "r²SCAN+rVV10", "program": "our DFT code", "energy_above_hull_meV_per_atom": 46, "magnetic_order": "none"}, "notes_on_the_results": {"notes": ["The basins leave out 3% of the cell, where the density is under 0.001 electrons per bohr³."]}, "run_times": {"this_property": ["Our DFT code, r²SCAN+rVV10 single point with Bader charges (8 atoms, 128 k-points): 20 s on 4 vCPUs (Intel Xeon)."]}}